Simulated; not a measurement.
{"formula": "ScV0.25As0.75O4", "space_group": "I4_1/amd", "property": "random alloy", "of": {"alloy": "ScV1-xAsxO4", "x": 0.75}, "method": {"name": "r²SCAN on a special quasirandom cell of 96 atoms, at 0 K and without the entropy of mixing; the gap is HSE06's without spin–orbit coupling, self-consistent on one k-point, plus what a dense mesh adds in the end members, and with degenerate band edges averaged", "program": "The DFT code, and icet 4.0 for the arrangement"}, "notes": ["In our tests two codes' mixing energies differed by up to 1.3 meV per atom, which here would be 0.04 eV in the interaction parameter.", "The cell holds only 4 V atoms, so it is a rough stand-in for a random alloy.", "The distances are means over each shared site's 4 nearest atoms."], "caution": "Some of these results are doubtful; see the notes after them.", "values": {"band_gap_eV": 5.05, "band_gap_with_spin_orbit_eV": 5.05, "gap_type": null, "bowing_at_this_x_eV": null, "end_members_gaps_in_this_structure_eV": {"ScVO4": 4.16, "ScAsO4": 6.0}, "mixing_energy_meV_per_atom": -0.2, "interaction_parameter_eV_per_shared_site": -0.005, "formation_energy_eV_per_atom": -2.638, "density_g_per_cm3": 4.25, "volume_Å3_per_atom": 11.58, "volume_above_vegards_law_percent": 0.0, "mean_nearest_neighbour_distances_Å": {"V–O": 1.7, "As–O": 1.68}}, "structure": {"origin_choice": 2, "cell": {"a": 6.738, "c": 6.119}, "sites": [["Sc", "4a", 0, 0.75, 0.125], [{"V": 0.25, "As": 0.75}, "4b", 0, 0.25, 0.375], ["O", "16h", 0, 0.0617, 0.1931]], "relaxed_in": "r²SCAN", "starting_structure": "one between the relaxed ScVO4 and ScAsO4, both begun in the structure of ScVO4, which is a measured one from the Crystallography Open Database"}, "ground_state": {"method": "r²SCAN", "program": "dft", "energy_above_hull_meV_per_atom": 0}, "notes_on_the_results": {"notes": ["The conduction bottom has only 29% of its weight at Γ, unlike an end member's, so the gap counts as neither direct nor indirect. It may be narrower in a larger cell.", "The bowing has no value, since a band edge is unlike the end members'. Taken as they stand, the gaps would give 2.65 eV.", "The structure is the supercell's average, in ScVO4's symmetry, and the atoms lie up to 0.05 Å from its sites. A learned potential took the relaxation's first steps, and DFT finished it.", "The formation energy is relative to hcp Sc (ferromagnetic in r²SCAN, unlike the real metal; the moments lower that metal by about 40 meV per Sc atom), black As (not its usual form), bcc V and O₂ molecules."], "on_the_method": {"known_error": "In our tests on 35 oxides of early transition metals to which it gave over 4 eV, HSE06's gap was always wider than the measured one, mostly an edge of absorption, by 1.0 eV on average."}}, "run_times": {"this_property": ["r²SCAN single point, 3 runs (12 atoms): from 6 s (4×4×4 k-mesh, spin-polarised) to 9 s (256 k-points) on 4 vCPUs, summing to 21 s.", "r²SCAN relaxation (12 atoms, 4×4×4 k-mesh, 6 steps): 10 s on 4 vCPUs (Intel Xeon Platinum 8259CL).", "r²SCAN single point with band energies, 2 runs (12 atoms, 4×4×4 k-mesh): 7 s (bands at 50 k-points) and 10 s (bands at 3 k-points) on 4 vCPUs.", "The learned potential PET-MAD, first guess at the structure, which DFT may not use (12 atoms): 7 s on 4 vCPUs (AMD EPYC).", "r²SCAN single point, 4 runs (12 atoms): from 7 s (72 k-points, spin-polarised) to 10 s (256 k-points) on 4 vCPUs (Intel Xeon), summing to 34 s.", "r²SCAN relaxation, 3 runs (12 atoms): from 3 s (45 k-points, 2 steps) to 10 s (4×4×4 k-mesh, 6 steps) on 4 vCPUs (Intel Xeon), summing to 19 s.", "r²SCAN relaxation (96 atoms, 2×2×2 k-mesh, 4 steps): 47 s on 16 vCPUs (Intel Xeon).", "r²SCAN single point with band energies, 4 runs (12 atoms): from 3 s (4×4×4 k-mesh, bands at 3 k-points) to 6 s (2×2×2 k-mesh, bands at 3 k-points) on 4 vCPUs (Intel Xeon), summing to 20 s.", "r²SCAN single point with band energies (96 atoms, 1 k-point, bands at 2 k-points): 24 s on 16 vCPUs (Intel Xeon).", "The learned potential PET-MAD, relaxations of the shaken end members, with the choice of their supercell (96 atoms): 44 s on 4 vCPUs (AMD EPYC).", "HSE06 single point with band energies, 4 runs (12 atoms, bands at 3 k-points): from 9 s (32 k-points) to 15 s (2×2×2 k-mesh) on 16 vCPUs (Intel Xeon), summing to 47 s.", "icet and the learned potential PET-MAD, search for a special quasirandom structure, and its relaxation to start DFT from (96 atoms): 29 s on 4 vCPUs (AMD EPYC).", "r²SCAN+SOC single point with band energies, 2 runs (12 atoms, 2×2×2 k-mesh, bands at 3 k-points): 10 to 11 s each on 4 vCPUs (Intel Xeon).", "HSE06 single point with unfolded bands (96 atoms, 1 k-point, bands at 2 k-points): 8.1 min on 16 vCPUs (Intel Xeon).", "Together these used 2.9 vCPU-hours.", "Its runs, timed or not, include those on its pure end members."]}}